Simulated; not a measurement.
{"formula": "Mn3Ta2O8", "space_group": "I4_1/a", "property": "infrared spectrum", "method": {"name": "r²SCAN+U (U = 1.7 eV on Mn), from the harmonic vibrations at Γ and the Born charges, with those charges from Berry phases, and with the electronic permittivity in HSE06", "program": "dft", "known_error": "In our tests of r²SCAN on 200 measured infrared and Raman lines of 41 crystals, half of the frequencies were within 1.6% and nine in ten within 7%, soft ones worst, but no intensity was compared with a measurement; none of those tests was on a magnet."}, "notes": ["In our tests HSE06's electronic permittivity was 5% below the measured one in MnO, and 7 to 25% below PBEsol+U's in four oxides.", "By symmetry, the optical modes are 18Ag + 20Bg + 20Eg, seen in Raman spectra alone; 19Au + 19Eu, seen in infrared spectra alone; and 18Bu, seen in neither.", "Only a few kinds of bond are examined in naming a mode's motion, so it may also stretch others.", "The lines are at their harmonic, transverse frequencies. Stability away from Γ wasn't calculated. Intensities are areas, averaged over directions and for a mole of the formula as it's written. A relative one has the largest as 100, and is null where symmetry forbids the line. Brackets give the direction of the field that is absorbed. Only the main shares of the kinetic energy are given.", "The values leave out spin–orbit coupling.", "The remaining notes are on the crystal's structure and ground state.", "A real form can lie above another if it is made at high pressure or temperature. DFT can also misrank two forms, as r²SCAN puts rutile above anatase, and hcp Co above bcc.", "In our tests on oxides of divalent Mn or Ni, the gap in r²SCAN with a U was mostly too narrow, by up to 1.8 eV.", "r²SCAN+U can choose the wrong magnetic order, or give one to a crystal that really has none."], "caution": "Some of these results are doubtful; see the notes after them.", "structure": {"origin_choice": 2, "cell": {"a": 11.274, "c": 9.83}, "sites": [["Mn", "4a", 0, 0.25, 0.125], ["Mn", "4b", 0, 0.25, 0.625], ["Mn", "16f", 0.1156, 0.0443, 0.4065], ["Ta", "16f", 0.0762, 0.0549, 0.8705], ["O", "16f", 0.0374, 0.3968, 0.0194], ["O", "16f", 0.0504, 0.3785, 0.466], ["O", "16f", 0.062, 0.4472, 0.7534], ["O", "16f", 0.1777, 0.4609, 0.2454]], "relaxed_in": "r²SCAN+U (U = 1.7 eV on Mn)", "starting_structure": "a measured one from the Crystallography Open Database"}, "values": {"infrared_active_lines": 38, "strongest_line_cm-1": 524, "its_intensity_km_per_mol": 1484, "total_intensity_km_per_mol": 14635, "highest_polar_longitudinal_frequency_cm-1": 828, "lines": [{"frequency_cm-1": 37, "symmetry": "Eu (⊥ c)", "relative_intensity": 17, "raman_active": false, "kinetic_energy": "Mn 63%, Ta 23%"}, {"frequency_cm-1": 41, "symmetry": "Bu", "relative_intensity": null, "raman_active": false, "kinetic_energy": "Mn 87%"}, {"frequency_cm-1": 57, "symmetry": "Bg", "relative_intensity": null, "raman_active": true, "kinetic_energy": "Mn 73%, Ta 17%"}, {"frequency_cm-1": 60, "symmetry": "Au (∥ c)", "relative_intensity": 42, "raman_active": false, "kinetic_energy": "Mn 61%, O 38%"}, {"frequency_cm-1": 64, "symmetry": "Ag", "relative_intensity": null, "raman_active": true, "kinetic_energy": "Mn 57%, Ta 33%"}, {"frequency_cm-1": 67, "symmetry": "Eg", "relative_intensity": null, "raman_active": true, "kinetic_energy": "Ta 57%, Mn 28%"}, {"frequency_cm-1": 70, "symmetry": "Eu (⊥ c)", "relative_intensity": 4, "raman_active": false, "kinetic_energy": "Mn 67%, O 25%"}, {"frequency_cm-1": 70, "symmetry": "Bu", "relative_intensity": null, "raman_active": false, "kinetic_energy": "Ta 59%, Mn 31%"}, {"frequency_cm-1": 76, "symmetry": "Au (∥ c)", "relative_intensity": 0, "raman_active": false, "kinetic_energy": "Ta 63%, Mn 25%"}, {"frequency_cm-1": 84, "symmetry": "Eg", "relative_intensity": null, "raman_active": true, "kinetic_energy": "Mn 72%, Ta 15%"}, {"frequency_cm-1": 85, "symmetry": "Ag", "relative_intensity": null, "raman_active": true, "kinetic_energy": "Mn 58%, Ta 32%"}, {"frequency_cm-1": 86, "symmetry": "Bg", "relative_intensity": null, "raman_active": true, "kinetic_energy": "Ta 66%, Mn 27%"}, {"frequency_cm-1": 87, "symmetry": "Bu", "relative_intensity": null, "raman_active": false, "kinetic_energy": "Ta 66%, O 19%, Mn 15%"}, {"frequency_cm-1": 91, "symmetry": "Au (∥ c)", "relative_intensity": 0, "raman_active": false, "kinetic_energy": "O 52%, Mn 41%"}, {"frequency_cm-1": 91, "symmetry": "Eu (⊥ c)", "relative_intensity": 12, "raman_active": false, "kinetic_energy": "Ta 50%, Mn 43%"}, {"frequency_cm-1": 94, "symmetry": "Eg", "relative_intensity": null, "raman_active": true, "kinetic_energy": "Mn 81%"}, {"frequency_cm-1": 99, "symmetry": "Bg", "relative_intensity": null, "raman_active": true, "kinetic_energy": "Mn 70%, Ta 20%"}, {"frequency_cm-1": 106, "symmetry": "Au (∥ c)", "relative_intensity": 7, "raman_active": false, "kinetic_energy": "Mn 64%, Ta 24%"}, {"frequency_cm-1": 114, "symmetry": "Ag", "relative_intensity": null, "raman_active": true, "kinetic_energy": "Mn 44%, Ta 30%, O 27%"}, {"frequency_cm-1": 120, "symmetry": "Eg", "relative_intensity": null, "raman_active": true, "kinetic_energy": "Ta 41%, Mn 33%, O 26%"}, {"frequency_cm-1": 123, "symmetry": "Bg", "relative_intensity": null, "raman_active": true, "kinetic_energy": "Mn 63%, O 29%"}, {"frequency_cm-1": 127, "symmetry": "Bu", "relative_intensity": null, "raman_active": false, "kinetic_energy": "Mn 46%, Ta 33%, O 21%"}, {"frequency_cm-1": 130, "symmetry": "Eu (⊥ c)", "relative_intensity": 64, "raman_active": false, "kinetic_energy": "Mn 41%, O 36%, Ta 23%"}, {"frequency_cm-1": 136, "symmetry": "Ag", "relative_intensity": null, "raman_active": true, "kinetic_energy": "Ta 70%, O 24%"}, {"frequency_cm-1": 139, "symmetry": "Eu (⊥ c)", "relative_intensity": 17, "raman_active": false, "kinetic_energy": "Mn 58%, O 24%, Ta 17%"}, {"frequency_cm-1": 139, "symmetry": "Bg", "relative_intensity": null, "raman_active": true, "kinetic_energy": "Ta 53%, O 25%, Mn 21%"}, {"frequency_cm-1": 149, "symmetry": "Eg", "relative_intensity": null, "raman_active": true, "kinetic_energy": "Mn 51%, Ta 24%, O 24%"}, {"frequency_cm-1": 155, "symmetry": "Au (∥ c)", "relative_intensity": 15, "raman_active": false, "kinetic_energy": "Mn 51%, O 35%"}, {"frequency_cm-1": 165, "symmetry": "Au (∥ c)", "relative_intensity": 12, "raman_active": false, "kinetic_energy": "Mn 42%, Ta 32%, O 25%"}, {"frequency_cm-1": 167, "symmetry": "Ag", "relative_intensity": null, "raman_active": true, "kinetic_energy": "Mn 57%, O 22%, Ta 21%"}, {"frequency_cm-1": 167, "symmetry": "Bu", "relative_intensity": null, "raman_active": false, "kinetic_energy": "O 73%, Ta 16%"}, {"frequency_cm-1": 175, "symmetry": "Eu (⊥ c)", "relative_intensity": 2, "raman_active": false, "kinetic_energy": "O 65%, Ta 19%, Mn 17%"}, {"frequency_cm-1": 182, "symmetry": "Eg", "relative_intensity": null, "raman_active": true, "kinetic_energy": "O 48%, Ta 36%, Mn 16%"}, {"frequency_cm-1": 184, "symmetry": "Au (∥ c)", "relative_intensity": 3, "raman_active": false, "kinetic_energy": "Mn 63%, Ta 21%, O 17%"}, {"frequency_cm-1": 184, "symmetry": "Bg", "relative_intensity": null, "raman_active": true, "kinetic_energy": "O 43%, Mn 39%, Ta 17%"}, {"frequency_cm-1": 189, "symmetry": "Ag", "relative_intensity": null, "raman_active": true, "kinetic_energy": "Ta 37%, O 34%, Mn 29%"}, {"frequency_cm-1": 189, "symmetry": "Eg", "relative_intensity": null, "raman_active": true, "kinetic_energy": "Mn 48%, Ta 27%, O 25%"}, {"frequency_cm-1": 193, "symmetry": "Ag", "relative_intensity": null, "raman_active": true, "kinetic_energy": "O 91%"}, {"frequency_cm-1": 193, "symmetry": "Eu (⊥ c)", "relative_intensity": 3, "raman_active": false, "kinetic_energy": "O 55%, Mn 28%, Ta 17%"}, {"frequency_cm-1": 194, "symmetry": "Bu", "relative_intensity": null, "raman_active": false, "kinetic_energy": "O 49%, Ta 47%"}, {"frequency_cm-1": 203, "symmetry": "Au (∥ c)", "relative_intensity": 6, "raman_active": false, "kinetic_energy": "Mn 47%, O 28%, Ta 24%"}, {"frequency_cm-1": 204, "symmetry": "Bg", "relative_intensity": null, "raman_active": true, "kinetic_energy": "O 61%, Mn 27%"}, {"frequency_cm-1": 207, "symmetry": "Eg", "relative_intensity": null, "raman_active": true, "kinetic_energy": "O 54%, Mn 29%, Ta 18%"}, {"frequency_cm-1": 211, "symmetry": "Bg", "relative_intensity": null, "raman_active": true, "kinetic_energy": "Mn 39%, Ta 38%, O 24%"}, {"frequency_cm-1": 225, "symmetry": "Eu (⊥ c)", "relative_intensity": 18, "raman_active": false, "kinetic_energy": "O 52%, Mn 41%"}, {"frequency_cm-1": 227, "symmetry": "Eg", "relative_intensity": null, "raman_active": true, "kinetic_energy": "Mn 46%, O 45%"}, {"frequency_cm-1": 233, "symmetry": "Ag", "relative_intensity": null, "raman_active": true, "kinetic_energy": "O 72%, Ta 23%"}, {"frequency_cm-1": 243, "symmetry": "Eu (⊥ c)", "relative_intensity": 27, "raman_active": false, "kinetic_energy": "O 40%, Mn 34%, Ta 25%"}, {"frequency_cm-1": 247, "symmetry": "Bu", "relative_intensity": null, "raman_active": false, "kinetic_energy": "O 76%, Ta 21%"}, {"frequency_cm-1": 256, "symmetry": "Au (∥ c)", "relative_intensity": 43, "raman_active": false, "kinetic_energy": "O 61%, Ta 20%, Mn 18%"}, {"frequency_cm-1": 259, "symmetry": "Bg", "relative_intensity": null, "raman_active": true, "kinetic_energy": "O 53%, Mn 33%"}, {"frequency_cm-1": 265, "symmetry": "Eg", "relative_intensity": null, "raman_active": true, "kinetic_energy": "O 61%, Mn 20%, Ta 19%"}, {"frequency_cm-1": 271, "symmetry": "Eg", "relative_intensity": null, "raman_active": true, "kinetic_energy": "O 66%, Mn 21%"}, {"frequency_cm-1": 272, "symmetry": "Bu", "relative_intensity": null, "raman_active": false, "kinetic_energy": "O 87%"}, {"frequency_cm-1": 278, "symmetry": "Bu", "relative_intensity": null, "raman_active": false, "kinetic_energy": "Mn 61%, O 31%"}, {"frequency_cm-1": 282, "symmetry": "Eu (⊥ c)", "relative_intensity": 19, "raman_active": false, "kinetic_energy": "O 53%, Mn 29%, Ta 17%"}, {"frequency_cm-1": 288, "symmetry": "Ag", "relative_intensity": null, "raman_active": true, "kinetic_energy": "O 74%, Ta 18%"}, {"frequency_cm-1": 296, "symmetry": "Bg", "relative_intensity": null, "raman_active": true, "kinetic_energy": "O 77%, Mn 16%"}, {"frequency_cm-1": 300, "symmetry": "Bg", "relative_intensity": null, "raman_active": true, "kinetic_energy": "O 57%, Mn 30%"}, {"frequency_cm-1": 300, "symmetry": "Au (∥ c)", "relative_intensity": 11, "raman_active": false, "kinetic_energy": "O 82%, Mn 15%"}, {"frequency_cm-1": 305, "symmetry": "Bu", "relative_intensity": null, "raman_active": false, "kinetic_energy": "O 74%"}, {"frequency_cm-1": 313, "symmetry": "Eu (⊥ c)", "relative_intensity": 29, "raman_active": false, "kinetic_energy": "O 84%"}, {"frequency_cm-1": 323, "symmetry": "Bg", "relative_intensity": null, "raman_active": true, "kinetic_energy": "Mn 43%, O 36%, Ta 20%"}, {"frequency_cm-1": 323, "symmetry": "Eg", "relative_intensity": null, "raman_active": true, "kinetic_energy": "O 68%, Mn 25%"}, {"frequency_cm-1": 330, "symmetry": "Au (∥ c)", "relative_intensity": 40, "raman_active": false, "kinetic_energy": "O 81%"}, {"frequency_cm-1": 331, "symmetry": "Ag", "relative_intensity": null, "raman_active": true, "kinetic_energy": "O 79%, Mn 17%"}, {"frequency_cm-1": 335, "symmetry": "Bu", "relative_intensity": null, "raman_active": false, "kinetic_energy": "O 80%"}, {"frequency_cm-1": 337, "symmetry": "Bg", "relative_intensity": null, "raman_active": true, "kinetic_energy": "O 91%", "motion": "stretches Mn–O"}, {"frequency_cm-1": 338, "symmetry": "Eg", "relative_intensity": null, "raman_active": true, "kinetic_energy": "O 85%"}, {"frequency_cm-1": 349, "symmetry": "Eu (⊥ c)", "relative_intensity": 56, "raman_active": false, "kinetic_energy": "O 70%, Ta 18%"}, {"frequency_cm-1": 367, "symmetry": "Au (∥ c)", "relative_intensity": 7, "raman_active": false, "kinetic_energy": "O 88%", "motion": "stretches Mn–O"}, {"frequency_cm-1": 373, "symmetry": "Ag", "relative_intensity": null, "raman_active": true, "kinetic_energy": "O 85%"}, {"frequency_cm-1": 384, "symmetry": "Eu (⊥ c)", "relative_intensity": 64, "raman_active": false, "kinetic_energy": "O 91%", "motion": "stretches Mn–O"}, {"frequency_cm-1": 387, "symmetry": "Eg", "relative_intensity": null, "raman_active": true, "kinetic_energy": "O 96%", "motion": "stretches Mn–O"}, {"frequency_cm-1": 392, "symmetry": "Bu", "relative_intensity": null, "raman_active": false, "kinetic_energy": "O 95%", "motion": "stretches Ta–O and Mn–O"}, {"frequency_cm-1": 393, "symmetry": "Bg", "relative_intensity": null, "raman_active": true, "kinetic_energy": "O 95%", "motion": "stretches Mn–O"}, {"frequency_cm-1": 416, "symmetry": "Ag", "relative_intensity": null, "raman_active": true, "kinetic_energy": "O 96%", "motion": "stretches Ta–O"}, {"frequency_cm-1": 422, "symmetry": "Au (∥ c)", "relative_intensity": 5, "raman_active": false, "kinetic_energy": "O 87%"}, {"frequency_cm-1": 442, "symmetry": "Eu (⊥ c)", "relative_intensity": 51, "raman_active": false, "kinetic_energy": "O 91%", "motion": "stretches Ta–O and Mn–O"}, {"frequency_cm-1": 445, "symmetry": "Ag", "relative_intensity": null, "raman_active": true, "kinetic_energy": "O 99%"}, {"frequency_cm-1": 449, "symmetry": "Bg", "relative_intensity": null, "raman_active": true, "kinetic_energy": "O 97%", "motion": "stretches Mn–O"}, {"frequency_cm-1": 462, "symmetry": "Eg", "relative_intensity": null, "raman_active": true, "kinetic_energy": "O 93%", "motion": "stretches Ta–O"}, {"frequency_cm-1": 464, "symmetry": "Bg", "relative_intensity": null, "raman_active": true, "kinetic_energy": "O 97%", "motion": "stretches Ta–O"}, {"frequency_cm-1": 472, "symmetry": "Bu", "relative_intensity": null, "raman_active": false, "kinetic_energy": "O 94%", "motion": "stretches Ta–O and Mn–O"}, {"frequency_cm-1": 475, "symmetry": "Au (∥ c)", "relative_intensity": 6, "raman_active": false, "kinetic_energy": "O 84%", "motion": "stretches Mn–O"}, {"frequency_cm-1": 477, "symmetry": "Eu (⊥ c)", "relative_intensity": 86, "raman_active": false, "kinetic_energy": "O 91%", "motion": "stretches Mn–O"}, {"frequency_cm-1": 480, "symmetry": "Bu", "relative_intensity": null, "raman_active": false, "kinetic_energy": "O 95%", "motion": "stretches Mn–O"}, {"frequency_cm-1": 485, "symmetry": "Au (∥ c)", "relative_intensity": 20, "raman_active": false, "kinetic_energy": "O 89%", "motion": "stretches Mn–O and Ta–O"}, {"frequency_cm-1": 485, "symmetry": "Ag", "relative_intensity": null, "raman_active": true, "kinetic_energy": "O 88%", "motion": "stretches Mn–O"}, {"frequency_cm-1": 489, "symmetry": "Eg", "relative_intensity": null, "raman_active": true, "kinetic_energy": "O 91%", "motion": "stretches Mn–O"}, {"frequency_cm-1": 524, "symmetry": "Au (∥ c)", "relative_intensity": 100, "raman_active": false, "kinetic_energy": "O 97%", "motion": "stretches Ta–O"}, {"frequency_cm-1": 551, "symmetry": "Eu (⊥ c)", "relative_intensity": 9, "raman_active": false, "kinetic_energy": "O 92%", "motion": "stretches Mn–O and Ta–O"}, {"frequency_cm-1": 585, "symmetry": "Au (∥ c)", "relative_intensity": 2, "raman_active": false, "kinetic_energy": "O 95%", "motion": "stretches Ta–O and Mn–O"}, {"frequency_cm-1": 592, "symmetry": "Ag", "relative_intensity": null, "raman_active": true, "kinetic_energy": "O 95%", "motion": "stretches Ta–O and Mn–O"}, {"frequency_cm-1": 601, "symmetry": "Bu", "relative_intensity": null, "raman_active": false, "kinetic_energy": "O 96%", "motion": "stretches Ta–O and Mn–O"}, {"frequency_cm-1": 603, "symmetry": "Eu (⊥ c)", "relative_intensity": 69, "raman_active": false, "kinetic_energy": "O 96%", "motion": "stretches Ta–O"}, {"frequency_cm-1": 603, "symmetry": "Bg", "relative_intensity": null, "raman_active": true, "kinetic_energy": "O 97%", "motion": "stretches Ta–O"}, {"frequency_cm-1": 604, "symmetry": "Eg", "relative_intensity": null, "raman_active": true, "kinetic_energy": "O 96%", "motion": "stretches Ta–O and Mn–O"}, {"frequency_cm-1": 621, "symmetry": "Bu", "relative_intensity": null, "raman_active": false, "kinetic_energy": "O 98%", "motion": "stretches Ta–O and Mn–O"}, {"frequency_cm-1": 625, "symmetry": "Bg", "relative_intensity": null, "raman_active": true, "kinetic_energy": "O 97%", "motion": "stretches Ta–O and Mn–O"}, {"frequency_cm-1": 626, "symmetry": "Bu", "relative_intensity": null, "raman_active": false, "kinetic_energy": "O 95%", "motion": "stretches Ta–O and Mn–O"}, {"frequency_cm-1": 629, "symmetry": "Eu (⊥ c)", "relative_intensity": 75, "raman_active": false, "kinetic_energy": "O 97%", "motion": "stretches Ta–O"}, {"frequency_cm-1": 634, "symmetry": "Eg", "relative_intensity": null, "raman_active": true, "kinetic_energy": "O 97%", "motion": "stretches Ta–O and Mn–O"}, {"frequency_cm-1": 643, "symmetry": "Ag", "relative_intensity": null, "raman_active": true, "kinetic_energy": "O 98%", "motion": "stretches Ta–O"}, {"frequency_cm-1": 649, "symmetry": "Bg", "relative_intensity": null, "raman_active": true, "kinetic_energy": "O 96%", "motion": "stretches Ta–O and Mn–O"}, {"frequency_cm-1": 657, "symmetry": "Au (∥ c)", "relative_intensity": 21, "raman_active": false, "kinetic_energy": "O 98%", "motion": "stretches Ta–O"}, {"frequency_cm-1": 666, "symmetry": "Eg", "relative_intensity": null, "raman_active": true, "kinetic_energy": "O 94%", "motion": "stretches Ta–O"}, {"frequency_cm-1": 679, "symmetry": "Ag", "relative_intensity": null, "raman_active": true, "kinetic_energy": "O 98%", "motion": "stretches Ta–O and Mn–O"}, {"frequency_cm-1": 743, "symmetry": "Ag", "relative_intensity": null, "raman_active": true, "kinetic_energy": "O 97%", "motion": "stretches Ta–O"}, {"frequency_cm-1": 756, "symmetry": "Au (∥ c)", "relative_intensity": 8, "raman_active": false, "kinetic_energy": "O 96%", "motion": "stretches Ta–O"}, {"frequency_cm-1": 812, "symmetry": "Eu (⊥ c)", "relative_intensity": 13, "raman_active": false, "kinetic_energy": "O 99%", "motion": "stretches Ta–O"}, {"frequency_cm-1": 832, "symmetry": "Eg", "relative_intensity": null, "raman_active": true, "kinetic_energy": "O 98%", "motion": "stretches Ta–O"}, {"frequency_cm-1": 859, "symmetry": "Bu", "relative_intensity": null, "raman_active": false, "kinetic_energy": "O 99%", "motion": "stretches Ta–O"}, {"frequency_cm-1": 875, "symmetry": "Bg", "relative_intensity": null, "raman_active": true, "kinetic_energy": "O 98%", "motion": "stretches Ta–O"}]}, "ground_state": {"method": "r²SCAN+U", "program": "dft", "energy_above_hull_meV_per_atom": 24, "magnetic_order": "antiferromagnetic"}, "notes_on_the_results": {"notes": ["The second strongest line, at 477 cm⁻¹, is 86% as strong as the strongest, so a small error could make them change places.", "The Born charges, as means over directions and each element's atoms, are 2.49 for Mn, 6.67 for Ta and −2.60 for O. A line's dipole needn't follow from the mean Born charges, since their principal values run from 1.86 to 3.13 for Mn and from −5.55 to −1.38 for O.", "The remaining notes are on the crystal's structure and ground state.", "Another structure of this formula, one built by analogy with a form of Zn₂MnTa₂O₈, in space group C2/c, lies 19 meV per atom below the crystal."]}, "run_times": {"this_property": ["r²SCAN+U finite-difference Γ-point phonons with their ground state (52 atoms, 3×3×3 k-mesh, spin-polarised): 93 s on one H100 GPU.", "r²SCAN+U single point with Berry-phase polarisation, 21 runs (52 atoms, 3×3×3 k-mesh, spin-polarised): 1.7 to 10 min each on 4 vCPUs, summing to 79 min.", "r²SCAN+U single point with Berry-phase polarisation, 20 runs (52 atoms, 3×3×3 k-mesh, spin-polarised): 37 s to 2.8 min each on 16 vCPUs, summing to 28 min.", "HSE06 single point (52 atoms, 2×2×2 k-mesh, spin-polarised): 89 s on 16 vCPUs (Intel Xeon).", "HSE06 DFPT permittivity and Born charges with their ground state (52 atoms, 2×2×2 k-mesh, further k-points of its own for the field's response, spin-polarised): 11 min on 32 vCPUs (Intel Xeon).", "Together these used 19 vCPU-hours and 93 s of an H100."]}}